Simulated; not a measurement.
{"formula": "Ba2N2F", "space_group": "C2/c", "property": "band gap", "method": {"name": "HSE06, without phonons or spin–orbit coupling", "program": "dft", "known_error": "In our tests HSE06 closed several narrow gaps, of up to 0.3 eV, and an optical one of 0.75 eV. A zero can also be false where the real crystal has a lower symmetry."}, "notes": ["The calculation keeps the crystal's symmetry, so it could miss a gap that needs orbitals or charges to order, or atoms to pair."], "values": {"band_gap_eV": 0.0}, "structure": {"cell": {"a": 13.893, "b": 4.199, "c": 7.015, "beta": 104.2}, "sites": [["Ba", "8f", 0.1284, 0.2062, 0.1427], ["N", "8f", 0.2222, 0.3559, 0.5251], ["F", "4e", 0, 0.7467, 0.25]], "relaxed_in": "r²SCAN", "starting_structure": "a calculated one from the Alexandria database"}, "ground_state": {"method": "r²SCAN", "program": "dft", "energy_above_hull_meV_per_atom": 15, "band_gap_eV": 0.0, "magnetic_order": "none"}, "run_times": {"this_property": ["HSE06 single point with band energies (10 atoms, 80 k-points, bands at 7 k-points): 2.8 min on 16 vCPUs (AMD EPYC)."]}}